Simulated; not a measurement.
{"formula": "BeZnSi2P4", "space_group": "I-4", "property": "point defect", "of": {"defect": "Zn on Be's site"}, "method": {"name": "DD-RSH-CAM supercell at one k-point, with the atoms held where r²SCAN left them after a search in PBEsol, and corrected for its size", "program": "VASP 6.6.1, with our DFT code for the band gap and the permittivities, and pydefect 0.10.1 for the correction", "known_error": "This sort of defect wasn't checked systematically, but donors' levels deeper than 0.1 eV were 0.4 eV from measured ones on average, and anion vacancies' 0.2 eV."}, "notes": ["Charges from +2 to −2 were calculated, in a supercell of 48 atoms whose images lie 9.8 Å apart. There, at one mean-value k-point, away from Γ, VASP relaxed 14 defect structures with PBEsol, and then, with r²SCAN, the best at each charge that the defect held. A relaxation stops, often at its first step in the second functional, once it is predicted to gain under 4 meV more in the first or 8 meV in the second, and that gain is counted. One that runs out of steps may have up to 50 meV left. The size correction (after Kumagai and Oba) uses a static permittivity of 10.5 to 10.8 by axis.", "An electron that might trap itself beside it wasn't sought. Only the nearest neighbours are listed, so longer bonds may be left out.", "The remaining notes are on the crystal's structure and ground state.", "The gap in r²SCAN is typically 20 to 30% too narrow, by our tests."], "structure": {"cell": {"a": 5.242, "c": 10.356}, "sites": [["Be", "2a", 0, 0, 0], ["Zn", "2c", 0, 0.5, 0.25], ["Si", "2b", 0, 0, 0.5], ["Si", "2d", 0, 0.5, 0.75], ["P", "8g", 0.2372, 0.2519, 0.8803]], "relaxed_in": "r²SCAN", "starting_structure": "a calculated one from the Open Quantum Materials Database"}, "values": {"host_band_gap_eV": 2.01, "stable_charges": [0], "transition_levels": []}, "ground_state": {"method": "r²SCAN", "program": "our DFT code", "energy_above_hull_meV_per_atom": 10, "magnetic_order": "none"}, "notes_on_the_results": {"notes": ["VASP then ran DD-RSH-CAM on one of the defect's structures and on the perfect cell, with the atoms held. Those are the states that were stable in r²SCAN or might become so, and the hybrid hasn't tested any other charge. The valence-band top is the perfect cell's highest level, moved by r²SCAN's step from its k-point to the true top, and the gap of 2.0 eV is DD-RSH-CAM's by our DFT code. DD-RSH-CAM's share of exact exchange falls from 100% at short range to 11% at long range, which is the inverse of the crystal's electronic permittivity, and is half way between at 0.4 Å.", "The defect is neutral at every Fermi level, with no level found in the gap. No positive state was found to be stable in the gap. No negative state was found to be stable in the gap.", "Counting from the valence-band top, the study from r²SCAN's energies, in HSE06's gap of 2.0 eV, has no level in the gap.", "At a charge of 0, it has 4 P at 2.34 Å, where Be had 4 P at 2.20 Å."]}, "run_times": {"this_property": ["Our DFT code, r²SCAN DFPT permittivity and Born charges with their ground state (8 atoms, 5×5×5 k-mesh, further k-points of its own for the field's response): 10 s on 16 vCPUs (AMD EPYC).", "Our DFT code, RPA@r²SCAN dielectric matrix at one q-point with its ground state (8 atoms, 9 k-points, 1,277 empty bands, 150 eV screening cutoff): 25 s on 16 vCPUs (AMD EPYC).", "Our DFT code, DD-RSH-CAM single point (8 atoms, 75 k-points): 27 s on 16 vCPUs (AMD EPYC).", "Our DFT code, DD-RSH-CAM's screened stand-in single point with band energies (8 atoms, 75 k-points, bands at 4 k-points): 54 s on 16 vCPUs (AMD EPYC).", "Our DFT code, r²SCAN single point (8 atoms, 75 k-points): 6 s on 4 vCPUs (AMD EPYC).", "Our DFT code, HSE06 single point with band energies (8 atoms, 75 k-points, bands at 4 k-points): 61 s on 16 vCPUs (AMD EPYC).", "Our DFT code, r²SCAN single point with band energies (8 atoms, 128 k-points, bands at 4 k-points): 9 s on 4 vCPUs (AMD EPYC).", "Our DFT code, r²SCAN DFPT Γ-point phonons, permittivity and Born charges with their ground state (8 atoms, 5×5×5 k-mesh, further k-points of its own for the field's response): 15 s on 16 vCPUs (AMD EPYC).", "pydefect, finite-size charge corrections, 11 runs: 2 to 3 s each on 4 vCPUs (AMD EPYC), summing to 31 s.", "Its runs, timed or not, include those on the perfect crystal, and the semilocal search for the defect's structures."]}}